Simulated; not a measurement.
{"material": "Pb(001) on Ti-ended TiB₂(0001) (aluminium diboride structure)", "family": "metal films on borides", "design": {"metal": "Pb(001)", "substrate": "TiB2(0001):Ti"}, "interface": "Pb(001) on Ti-ended TiB₂(0001) (aluminium diboride structure)", "metal_structure": "fcc", "model": "A clean film on a clean face, at 0 K. It is strained to a common cell with at least six of its atoms to a layer, and never to a smaller one or a multiple of that, even where the two lattices match, so it usually meets the face at many different sites. The work of adhesion is the work to part them, or twice the metal's surface energy if that is less. The contact angle follows from it by the Young–Dupré equation.", "method": "r²SCAN+rVV10 with PAW at 450 eV, in the DFT code. The learned potential PET-MAD searched for the face's reconstruction and the film's placing, and DFT relaxed the lowest that it found, with the ceramic's lower half held and the film's outer layers rigid. There is no dipole correction. Each material's crystal and surface energy, and an insulator's band edges, were calculated once beforehand, and aren't among this design's timed runs.", "check_against_measurements": {"summary": "The work of adhesion was compared with published wetting, mostly read at second hand (Samsonov 1973, Passerone 2006 and 2007, and others). Nearly all is of liquid drops, whose works were divided by 0.78, the median ratio of the liquids' measured tensions to the calculated surface energies. On 18 pairs, changes were 1.21 J/m² off, against 1.36 for predicting none. All 18 were calculated to wet fully, though 13 were measured at over 90°, perhaps on oxidised faces. Each value is then twice the metal's surface energy, whatever the substrate. With one disputed pair, Cu on TiB₂, the method is no better than predicting no change. The height is unchecked. Those pairs are all on TiB₂, ZrB₂ and HfB₂, so the other borides are unchecked, as are films of Sb, Bi and compounds.", "properties": {"work of adhesion": {"bar": "missed, with an error in a change of 1.21 J/m² where at most 0.45 was allowed, and 55% of signs right where 80% were needed", "least_change_taken_as_resolved": "1.3 J/m²"}}}, "work_of_adhesion_J_per_m2": 0.93, "work_to_part_J_per_m2": 2.75, "work_to_part_before_sides_relax_J_per_m2": 2.91, "work_to_part_by_PET_MAD_J_per_m2": 2.45, "given_back_as_sides_relax_J_per_m2": {"film": 0.15, "ceramic": 0.01}, "contact_angle_degrees": 0, "metal_surface_energy_J_per_m2": 0.47, "ceramic_surface_energy_mean_of_both_faces_J_per_m2": 4.68, "first_layer_above_highest_ceramic_atom_angstrom": 2.4, "first_layer_to_nearest_ceramic_atom": {"Pb–Ti": {"least_angstrom": 2.81, "mean_angstrom": 2.85, "film_atoms": 7, "film_atoms_near_the_least": 7, "near_means_within_angstrom": 0.35}, "Pb–B": {"least_angstrom": 3.96, "mean_angstrom": 4.0, "film_atoms": 7, "film_atoms_near_the_least": 7, "near_means_within_angstrom": 0.35}}, "in_the_top_angstrom_of_a_cell_of_the_bare_face": "1 Ti", "area_angstrom2": 87.0, "film_principal_strains": [0.0568, -0.0412], "angle_as_laid_between_film_shortest_in_plane_bond_and_face_shortest_repeat_degrees": 12.2, "k_mesh": [5, 2, 1], "structure_relaxed_by_PET_MAD": {"cell_angstrom": [[4.534, 2.618, 0.0], [-10.579, 13.088, 0.0], [0.0, 0.0, 28.985]], "elements": ["Ti", "Ti", "Ti", "Ti", "Ti", "Ti", "Ti", "Ti", "Ti", "Ti", "Ti", "B", "B", "B", "B", "B", "B", "B", "B", "B", "B", "B", "B", "B", "B", "B", "B", "B", "B", "B", "B", "B", "B", "Ti", "Ti", "Ti", "Ti", "Ti", "Ti", "Ti", "Ti", "Ti", "Ti", "Ti", "B", "B", "B", "B", "B", "B", "B", "B", "B", "B", "B", "B", "B", "B", "B", "B", "B", "B", "B", "B", "B", "B", "Ti", "Ti", "Ti", "Ti", "Ti", "Ti", "Ti", "Ti", "Ti", "Ti", "Ti", "B", "B", "B", "B", "B", "B", "B", "B", "B", "B", "B", "B", "B", "B", "B", "B", "B", "B", "B", "B", "B", "B", "Pb", "Pb", "Pb", "Pb", "Pb", "Pb", "Pb", "Pb", "Pb", "Pb", "Pb", "Pb", "Pb", "Pb", "Pb", "Pb", "Pb", "Pb", "Pb", "Pb", "Pb", "Pb", "Pb", "Pb", "Pb", "Pb", "Pb", "Pb"], "positions_angstrom": [[-7.584, 13.08, 13.437], [-6.016, 10.477, 13.435], [-4.532, 13.087, 13.409], [-4.535, 7.847, 13.417], [-3.011, 10.494, 13.43], [-3.036, 5.235, 13.422], [-1.536, 7.834, 13.442], [-1.486, 2.636, 13.435], [0.019, 5.228, 13.421], [-10.593, 13.069, 13.432], [1.512, 2.627, 13.412], [-7.555, 11.344, 11.873], [-6.039, 8.73, 11.876], [-4.528, 11.347, 11.873], [-4.543, 6.103, 11.872], [-3.024, 8.727, 11.874], [1.516, 6.11, 11.876], [-1.514, 6.106, 11.872], [3.025, 3.492, 11.874], [0.006, 3.494, 11.871], [-6.054, 13.957, 11.87], [1.504, 0.869, 11.87], [-6.047, 12.216, 11.874], [-4.527, 9.602, 11.871], [-7.548, 9.604, 11.869], [-3.028, 6.977, 11.876], [-1.514, 9.596, 11.879], [-1.508, 4.365, 11.87], [-0.005, 6.978, 11.879], [0.001, 1.745, 11.871], [1.52, 4.368, 11.867], [-9.074, 12.212, 11.875], [3.016, 1.742, 11.877], [-7.559, 13.087, 10.268], [-6.043, 10.473, 10.268], [-4.534, 13.089, 10.266], [-4.534, 7.854, 10.267], [-3.02, 10.472, 10.268], [-3.024, 5.235, 10.268], [-1.514, 7.853, 10.269], [-1.509, 2.62, 10.267], [0.001, 5.238, 10.267], [-0.002, -0.0, 10.268], [1.512, 2.618, 10.266], [-7.556, 11.343, 8.652], [-6.045, 8.725, 8.652], [-4.534, 11.343, 8.652], [-4.534, 6.108, 8.652], [-3.022, 8.725, 8.652], [1.511, 6.108, 8.652], [-1.511, 6.108, 8.652], [3.022, 3.49, 8.652], [0.0, 3.49, 8.652], [-6.045, 13.96, 8.652], [1.511, 0.872, 8.652], [-6.045, 12.216, 8.652], [-4.534, 9.598, 8.652], [-7.556, 9.598, 8.652], [-3.022, 6.98, 8.652], [-1.511, 9.598, 8.652], [-1.511, 4.363, 8.652], [0.0, 6.98, 8.652], [0.0, 1.745, 8.652], [1.511, 4.363, 8.652], [-9.068, 12.216, 8.652], [3.023, 1.745, 8.652], [-7.556, 13.088, 6.996], [-6.045, 10.47, 6.996], [-4.534, 13.088, 6.996], [-4.534, 7.853, 6.996], [-3.022, 10.47, 6.996], [-3.022, 5.235, 6.996], [-1.511, 7.853, 6.996], [-1.511, 2.618, 6.996], [0.0, 5.235, 6.996], [0.0, 0.0, 6.996], [1.511, 2.618, 6.996], [-7.556, 11.343, 5.5], [-6.045, 8.725, 5.5], [-4.534, 11.343, 5.5], [-4.534, 6.108, 5.5], [-3.022, 8.725, 5.5], [1.511, 6.108, 5.5], [-1.511, 6.108, 5.5], [3.022, 3.49, 5.5], [0.0, 3.49, 5.5], [-6.045, 13.96, 5.5], [1.511, 0.872, 5.5], [-6.045, 12.215, 5.5], [-4.534, 9.598, 5.5], [-7.556, 9.598, 5.5], [-3.022, 6.98, 5.5], [-1.511, 9.598, 5.5], [-1.511, 4.363, 5.5], [0.0, 6.98, 5.5], [0.0, 1.745, 5.5], [1.511, 4.363, 5.5], [-9.068, 12.215, 5.5], [3.023, 1.745, 5.5], [1.91, 4.446, 15.939], [5.491, 3.831, 15.922], [-0.243, 8.73, 15.938], [3.083, 7.88, 15.915], [-2.845, 12.746, 15.934], [0.689, 11.955, 15.926], [-1.553, 16.131, 15.928], [4.604, 6.053, 18.464], [3.576, 2.674, 18.431], [2.275, 10.176, 18.446], [1.167, 6.83, 18.43], [-0.129, 14.27, 18.462], [-1.201, 10.918, 18.444], [-3.572, 15.064, 18.442], [2.329, 4.727, 21.008], [5.784, 3.979, 21.008], [-0.046, 8.84, 21.008], [3.409, 8.093, 21.008], [-2.42, 12.954, 21.008], [1.034, 12.206, 21.008], [-1.341, 16.319, 21.008], [4.596, 6.036, 23.485], [3.517, 2.67, 23.485], [2.221, 10.149, 23.485], [1.142, 6.784, 23.485], [-0.154, 14.263, 23.485], [-1.233, 10.897, 23.485], [-3.608, 15.01, 23.485]]}, "structure_relaxed_by_DFT": {"cell_angstrom": [[4.534, 2.618, 0.0], [-10.579, 13.088, 0.0], [0.0, 0.0, 28.985]], "elements": ["Ti", "Ti", "Ti", "Ti", "Ti", "Ti", "Ti", "Ti", "Ti", "Ti", "Ti", "B", "B", "B", "B", "B", "B", "B", "B", "B", "B", "B", "B", "B", "B", "B", "B", "B", "B", "B", "B", "B", "B", "Ti", "Ti", "Ti", "Ti", "Ti", "Ti", "Ti", "Ti", "Ti", "Ti", "Ti", "B", "B", "B", "B", "B", "B", "B", "B", "B", "B", "B", "B", "B", "B", "B", "B", "B", "B", "B", "B", "B", "B", "Ti", "Ti", "Ti", "Ti", "Ti", "Ti", "Ti", "Ti", "Ti", "Ti", "Ti", "B", "B", "B", "B", "B", "B", "B", "B", "B", "B", "B", "B", "B", "B", "B", "B", "B", "B", "B", "B", "B", "B", "Pb", "Pb", "Pb", "Pb", "Pb", "Pb", "Pb", "Pb", "Pb", "Pb", "Pb", "Pb", "Pb", "Pb", "Pb", "Pb", "Pb", "Pb", "Pb", "Pb", "Pb", "Pb", "Pb", "Pb", "Pb", "Pb", "Pb", "Pb"], "positions_angstrom": [[-7.587, 13.072, 13.432], [-6.023, 10.479, 13.419], [-4.539, 13.084, 13.397], [-4.543, 7.848, 13.406], [-3.012, 10.483, 13.413], [-3.04, 5.227, 13.414], [-1.541, 7.832, 13.439], [-1.488, 2.632, 13.426], [0.006, 5.234, 13.404], [-10.6, 13.068, 13.423], [1.509, 2.62, 13.4], [-7.559, 11.342, 11.884], [-6.041, 8.728, 11.884], [-4.529, 11.346, 11.882], [-4.547, 6.1, 11.884], [-3.026, 8.722, 11.885], [1.514, 6.109, 11.886], [-1.52, 6.104, 11.884], [3.023, 3.489, 11.886], [0.005, 3.492, 11.882], [-6.058, 13.953, 11.882], [1.501, 0.865, 11.883], [-6.051, 12.213, 11.883], [-4.53, 9.6, 11.878], [-7.551, 9.601, 11.876], [-3.034, 6.974, 11.887], [-1.518, 9.593, 11.887], [-1.512, 4.363, 11.879], [-0.01, 6.976, 11.888], [-0.003, 1.742, 11.881], [1.518, 4.366, 11.877], [-9.08, 12.209, 11.886], [3.012, 1.737, 11.887], [-7.56, 13.086, 10.272], [-6.045, 10.471, 10.27], [-4.536, 13.088, 10.271], [-4.536, 7.851, 10.272], [-3.021, 10.469, 10.27], [-3.026, 5.233, 10.272], [-1.515, 7.851, 10.272], [-1.511, 2.617, 10.27], [-0.001, 5.236, 10.271], [-0.004, -0.002, 10.272], [1.511, 2.616, 10.271], [-7.556, 11.343, 8.652], [-6.045, 8.725, 8.652], [-4.534, 11.343, 8.652], [-4.534, 6.108, 8.652], [-3.022, 8.725, 8.652], [1.511, 6.108, 8.652], [-1.511, 6.108, 8.652], [3.022, 3.49, 8.652], [0.0, 3.49, 8.652], [-6.045, 13.96, 8.652], [1.511, 0.872, 8.652], [-6.045, 12.216, 8.652], [-4.534, 9.598, 8.652], [-7.556, 9.598, 8.652], [-3.022, 6.98, 8.652], [-1.511, 9.598, 8.652], [-1.511, 4.363, 8.652], [0.0, 6.98, 8.652], [0.0, 1.745, 8.652], [1.511, 4.363, 8.652], [-9.068, 12.216, 8.652], [3.023, 1.745, 8.652], [-7.556, 13.088, 6.996], [-6.045, 10.47, 6.996], [-4.534, 13.088, 6.996], [-4.534, 7.853, 6.996], [-3.022, 10.47, 6.996], [-3.022, 5.235, 6.996], [-1.511, 7.853, 6.996], [-1.511, 2.618, 6.996], [0.0, 5.235, 6.996], [0.0, 0.0, 6.996], [1.511, 2.618, 6.996], [-7.556, 11.343, 5.5], [-6.045, 8.725, 5.5], [-4.534, 11.343, 5.5], [-4.534, 6.108, 5.5], [-3.022, 8.725, 5.5], [1.511, 6.108, 5.5], [-1.511, 6.108, 5.5], [3.022, 3.49, 5.5], [0.0, 3.49, 5.5], [-6.045, 13.96, 5.5], [1.511, 0.872, 5.5], [-6.045, 12.215, 5.5], [-4.534, 9.598, 5.5], [-7.556, 9.598, 5.5], [-3.022, 6.98, 5.5], [-1.511, 9.598, 5.5], [-1.511, 4.363, 5.5], [0.0, 6.98, 5.5], [0.0, 1.745, 5.5], [1.511, 4.363, 5.5], [-9.068, 12.215, 5.5], [3.023, 1.745, 5.5], [1.837, 4.435, 15.84], [5.503, 3.874, 15.833], [-0.175, 8.779, 15.836], [3.111, 7.877, 15.84], [-2.865, 12.686, 15.84], [0.657, 11.984, 15.842], [-1.498, 16.18, 15.835], [4.751, 6.13, 18.445], [3.782, 2.79, 18.332], [2.511, 10.306, 18.316], [1.347, 6.936, 18.361], [0.019, 14.361, 18.425], [-1.032, 11.002, 18.396], [-3.35, 15.192, 18.319], [2.318, 4.718, 20.908], [5.773, 3.971, 20.908], [-0.057, 8.832, 20.908], [3.398, 8.084, 20.908], [-2.432, 12.945, 20.908], [1.023, 12.197, 20.908], [-1.352, 16.311, 20.908], [4.585, 6.027, 23.385], [3.506, 2.662, 23.385], [2.21, 10.141, 23.385], [1.131, 6.775, 23.385], [-0.165, 14.254, 23.385], [-1.244, 10.889, 23.385], [-3.619, 15.002, 23.385]]}, "work_of_adhesion_is_capped": "The calculated work to part is larger than the metal's own work of cohesion, so the work of adhesion is the latter. The work to part is the interface's, and a margin of under about 0.1 J/m² doesn't settle which would break first.", "run_times": ["search of a film's placings with PET-MAD (127 atoms): 53 s on 16 vCPUs (Intel Xeon).", "r²SCAN+rVV10 relaxation of a slab, 5 runs (28 to 127 atoms): 45 to 530 s each on 16 vCPUs (AMD EPYC, Intel Xeon)."]}